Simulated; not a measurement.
{"formula": "La4GeSb2", "space_group": "I-42d", "property": "Mössbauer parameters", "of": {"nucleus": "121Sb"}, "method": {"name": "r²SCAN+rVV10", "program": "dft", "known_error": "In our tests its isomer shifts missed 16 measured ones by 0.5 mm/s on average, and its quadrupole couplings missed 83 measured ones of various elements, three of them Sb's, by 10% in the median."}, "notes": ["The parameters are for atoms at rest. Velocities are for the γ ray of 37.13 keV. The coupling is eQVzz, for the ground level's tabulated quadrupole moment Q of −543 mb (Stone, IAEA, INDC(NDS)-0833, 2021).", "The hyperfine field rests on the calculated magnetic order, leaves out its orbital and dipolar parts, and isn't given as a value. At Sb in Pd₂MnSb it was 15% too large (Phys. Rev. C 13, OSTI 7362589).", "The isomer shift is against InSb, from the density at the nucleus by a straight line that is fitted to the measured shifts of 16 sites. In our tests that line put InSb itself at +0.47 mm/s, and not at zero. How well it ranks similar crystals hasn't been tested.", "Spin–orbit coupling is left out, which can move the gradients at and beside Sb. In our tests it moved some heavy elements' by next to nothing, and Bi's in Bi₂Se₃ by over half.", "The gradients are those of the magnetic state, whose order, uneven filling of the orbitals or slight distortion can give a site a gradient or an asymmetry that the structure's symmetry forbids.", "Where the asymmetry is near 1, the signs and Vzz's axis say little."], "caution": "The crystal's structure or ground state is in some doubt; see the notes after the results.", "structure": {"cell": {"a": 9.523, "c": 9.704}, "sites": [["La", "16e", 0.0692, 0.1907, 0.298], ["Ge", "4a", 0, 0, 0], ["Sb", "8d", 0.3834, 0.25, 0.125]], "relaxed_in": "r²SCAN+rVV10", "starting_structure": "a guess, made by putting other elements into another crystal's structure, and relaxing or resizing it with learned potentials"}, "values": {"sites": {"Sb": {"isomer_shift_mm_per_s": 1.24, "quadrupole_coupling_mm_per_s": -2.84, "Vzz_1e21_V_per_m2": 6.48, "asymmetry": 0.91, "Vzz_axis": "at right angles to c", "contact_hyperfine_field_T": null}}}, "ground_state": {"method": "r²SCAN+rVV10", "program": "dft", "energy_above_hull_meV_per_atom": 7, "magnetic_order": "ferromagnetic", "kind_of_order_is_decided_in_this_method": false}, "notes_on_the_results": {"notes": ["At Sb the calculation gives a contact hyperfine field of −2.8 T, counted as positive along the crystal's net spin moment.", "By Löwdin's projections, Sb's valence shell holds 1.51 s and 3.81 p electrons, of which the p orbital along the axis of Vzz holds 1.26 electrons, and the two across it 1.28 each on average. These counts move charge from anions to cations, so they compare only between sites with like neighbours, and to about 0.03 electron. In our tests an imbalance of under 0.2 electron followed the gradient poorly. In a few test crystals an s electron was worth about −19 mm/s of shift, and a p electron +1.", "The remaining notes are on the crystal's structure and ground state.", "The magnetic order is undecided, since the lowest states are too close to rank with confidence. DFT often gives a metal weak moments that the real one lacks, so this one's may not be real."]}, "run_times": {"this_property": ["r²SCAN+rVV10 single point with electric field gradients, 2 runs (14 atoms, spin-polarised): 84 s (6×6×6 k-mesh) and 2.4 min (8×8×8 k-mesh) on 16 vCPUs (AMD EPYC).", "r²SCAN+rVV10 single point (14 atoms, 6×6×6 k-mesh, spin-polarised): 2.0 min on 16 vCPUs (AMD EPYC).", "Together these used 93 vCPU-minutes."]}}